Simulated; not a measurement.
{"formula": "Y4ZnS2", "space_group": "Cmcm", "property": "optical response and colour of a metal", "method": {"name": "r²SCAN", "program": "dft", "known_error": "In our tests on 21 metals, its reflectance near 633 nm missed the measured one by 4 percentage points in the median, but by 19 to 28 in copper, TiN and AuAl₂, and in an earlier test by 38 in VN."}, "notes": ["The spectrum is that of independent particles, without local fields or spin–orbit coupling. The free electrons' damping isn't calculated, but taken as 0.1 eV. The transitions between bands are smeared by 0.1 eV, and their lifetimes, which would smooth peaks and dips, are left out.", "A reflectance is a flat surface's at normal incidence, and the colour is that of its mirror reflection in daylight. They and ε are means over polarisations. The film is free-standing and has that mean ε, and the sunlight is AM1.5G. The sphere is far smaller than the wavelength, and a value for a range is a mean over photon energy.", "The lowest plasmon is taken as the first energy at which ε₁ rises through zero with an ε₂ under 2, or under 5 if that zero is sharp. The strongest peak of energy loss can lie far higher. Over 8 eV ε₁ often grazes zero, so the plasmon can be many eV wide, and another zero could have counted. Its energy hasn't been tested against measurement."], "values": {"unscreened_plasma_energy_of_free_electrons_eV": 2.48, "least_unscreened_plasma_energy_over_polarisations_eV": 1.88, "polarisation_of_plasmon_and_onset": "along a", "lowest_plasmon_eV": 13.89, "interband_onset_eV": null, "reflectance_percent": {"450 nm": 39, "550 nm": 41, "633 nm": 42, "650 nm": 44}, "permittivity_at_633_nm": {"ε1": 0.34, "ε2": 10}, "interband_ε2": {"0.5 eV": 38, "0.75 eV": 33, "1 eV": 22, "1.25 eV": 16, "1.5 eV": 14, "2 eV": 9.8, "3 eV": 6.9, "5 eV": 6.0}, "colour_CIELAB": {"L*": 70, "a*": 0, "b*": 2, "C*": 2}, "sunlight_absorbed_by_an_opaque_piece_percent": 52, "daylight_through_a_10_nm_film_percent": 41, "width_of_hyperbolic_range_eV": 0.0, "absorption_of_a_small_sphere_in_water_um2_per_um3": {"400 to 700 nm": 25, "700 to 1350 nm": 8.6}, "mean_interband_ε2_from_800_to_2500_nm": 24}, "structure": {"cell": {"a": 3.924, "b": 12.783, "c": 13.494}, "sites": [["Y", "4a", 0, 0, 0], ["Y", "4c", 0, 0.4406, 0.25], ["Y", "8f", 0, 0.2708, 0.6208], ["Zn", "4c", 0, 0.1133, 0.25], ["S", "8f", 0, 0.3643, 0.0594]], "relaxed_in": "r²SCAN", "starting_structure": "a calculated one from the Alexandria database"}, "ground_state": {"method": "r²SCAN", "program": "dft", "energy_above_hull_meV_per_atom": 1, "magnetic_order": "none"}, "notes_on_the_results": {"notes": ["The free electrons' plasma energy is 2.48 eV (3.1 along a, 2.3 along b and 1.9 along c). The plasmon is given for light polarised along a, where the crystal conducts best. That polarisation's ε₁ first rises through zero at 0.57 eV, but with an ε₂ of 36 that is too damped to count as a plasmon. The lowest zero that is sharp, or has little loss, is the plasmon at 13.89 eV.", "For light polarised along a, the ε₂ of the transitions between bands is already over 1 at 0.3 eV, the lowest energy that is looked at, so no onset is given. A clear window, in which it stays under 1 just above the plasmon, is looked for only where the plasmon lies under 5 eV.", "At 633 nm, by axis, ε is −1.4 + 10i along a, −0.21 + 7.7i along b and 2.7 + 12i along c. Depending on the polarisation, it reflects 46% along a, 39% along b and 42% along c, a contrast of 7 points.", "The absorption of a small sphere of it in water has no strong, clear peak between 0.5 and 5 eV, but rises to 55 μm² per μm³ by 5 eV. The sphere's plasmon needs ε₁ near −3.5 and a small ε₂.", "From 0.58 eV to 2.11 eV, ε₁ is negative for one polarisation and positive for another, and that is the widest of several such stretches. But to count as hyperbolic it has to be larger in size than ε₂ in both, and no such range is 0.05 eV wide. Within that stretch it comes nearest at 1.13 eV, where ε is −10 + 22i along a, −8.1 + 18i along b and 8.7 + 18i along c."]}, "run_times": {"this_property": ["r²SCAN single point with independent-particle optics (14 atoms, 192 k-points, 204 bands, k·p interpolation between the k-points): 3.5 min on 4 vCPUs (AMD EPYC)."]}}